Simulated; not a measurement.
{"formula": "SrLaCuAlO5", "space_group": "Pbcm", "property": "relaxed structure and formation energy", "method": {"name": "r²SCAN+U (U = 3 eV on Cu)", "program": "dft", "known_error": "On oxides, oxysalts and halides of mono- and divalent Cu in our tests, each left out of the fit of its elements' energies, it missed measured formation enthalpies by 0.02 eV per atom on average. Its competing phases and elements may have used any of our builds. Put on one zero, their energies agreed within 0.13 meV per atom in nine of ten, but about one magnetic run in fifty ended in another state."}, "notes": ["A learned potential took the relaxation's first steps, and DFT finished it. No distortion of lower symmetry was looked for, except any that an order of spins or orbitals brings, so the crystal may be unstable against one.", "The hull is built from a list of measured and predicted phases of these elements, in the same method. Most of those were relaxed by a learned potential and then loosely by DFT, which in a few left the potential's cell as it was.", "The energies of the metals with a U, and of O₂, F₂ and Cl₂, each have a shift that is fitted to measured formation enthalpies.", "A label such as O1 counts that element's sites, in the structure's order.", "Our list of phases has no other structure of this formula, so none was compared.", "The relaxed crystal is itself among the listed phases, one from the Materials Project.", "In our tests on ten oxides and oxychlorides of divalent Cu, the gap in r²SCAN with a U missed measured ones by 0.4 eV on average, and was from 1.0 too narrow to 0.4 too wide.", "r²SCAN+U can choose the wrong magnetic order, or give one to a crystal that really has none."], "caution": "Some of these results are doubtful; see the notes after them.", "structure": {"cell": {"a": 7.928, "b": 11.064, "c": 5.446}, "sites": [["Sr", "4d", 0.2591, 0.0959, 0.25], ["La", "4d", 0.1912, 0.6342, 0.25], ["Cu", "4d", 0.0233, 0.3737, 0.25], ["Al", "4d", 0.4942, 0.3412, 0.25], ["O", "4a", 0, 0, 0], ["O", "4c", 0.0303, 0.25, 0], ["O", "4c", 0.4366, 0.25, 0], ["O", "4d", 0.285, 0.8558, 0.25], ["O", "4d", 0.3769, 0.4737, 0.25]], "relaxed_in": "r²SCAN+U (U = 3 eV on Cu)", "before_relaxation": {"source": "a calculated one from the Materials Project", "space_group": "Pbcm", "cell": {"a": 8.072, "b": 11.07, "c": 5.479}, "sites": [["Sr", "4d", 0.2584, 0.0999, 0.25], ["La", "4d", 0.1898, 0.6318, 0.25], ["Cu", "4d", 0.0235, 0.3733, 0.25], ["Al", "4d", 0.4976, 0.3427, 0.25], ["O", "4a", 0, 0, 0], ["O", "4c", 0.032, 0.25, 0], ["O", "4c", 0.4402, 0.25, 0], ["O", "4d", 0.2835, 0.8578, 0.25], ["O", "4d", 0.3746, 0.4733, 0.25]]}}, "values": {"formation_energy_eV_per_atom": -2.913, "energy_above_hull_meV_per_atom": 32, "band_gap_eV": 1.32, "gap_is_direct": false, "least_direct_gap_eV": 1.41, "density_g_per_cm3": 5.52, "volume_Å3_per_atom": 13.27, "magnetic_order": "antiferromagnetic", "kind_of_order_is_decided_in_this_method": true, "net_moment_μB_per_formula_unit": 0.0, "dimensions_of_bonding": 3, "is_polar": false, "nearest_neighbours_Å": {"Al–O": 1.74, "Cu–O": 1.93, "La–O": 2.31, "Sr–O": 2.6}, "neighbours": {"Sr": "10 O at 2.60 to 3.19 Å", "La": "8 O at 2.31 to 2.83 Å [2 more O at 3.49 Å]", "Cu": "5 O (2 at 1.93, 2 at 1.96 and 1 at 2.45 Å) [CuO₅ square pyramid]", "Al": "4 O (1 at 1.74 and 3 at 1.76 Å) [AlO₄ tetrahedron, angles 102 to 117°]", "O1 and O2": "2 Cu at 1.93 to 1.96 Å (177 to 180° apart), 2 La at 2.52 to 2.57 Å and 2 Sr at 2.68 to 2.84 Å", "O3": "2 Al at 1.76 Å (150° apart) and 2 Sr at 2.60 Å", "O4": "1 Al at 1.76 Å, 1 Cu at 2.45 Å, 3 La (1 at 2.56 and 2 at 2.83 Å) and 1 Sr at 2.66 Å", "O5": "1 Al at 1.74 Å, 1 La at 2.31 Å and 3 Sr (2 at 2.98 and 1 at 3.19 Å)"}, "shortest_distances_of_other_pairs_Å": {"La–Cu": 3.15, "Sr–Al": 3.29, "Sr–Cu": 3.32, "La–Al": 3.39, "Al–Al": 3.39, "Sr–La": 3.59, "La–La": 3.74, "Cu–Al": 3.75, "Cu–Cu": 3.86}, "lowest_mixture_of_other_formulas": [{"formula": "LaAlO3", "space_group": "R-3c", "share_of_atoms": 0.556, "formation_energy_eV_per_atom": -3.706, "structure_is_from": "the Materials Project"}, {"formula": "SrCuO2", "space_group": "Cmcm", "share_of_atoms": 0.444, "formation_energy_eV_per_atom": -1.993, "structure_is_from": "the Materials Project"}], "energy_above_that_mixture_meV_per_atom": 32}, "notes_on_the_results": {"notes": ["Through its 10 O, Sr shares faces with 3 La and 1 Cu, edges with 4 Sr, 3 Cu and 4 Al, and corners with 4 Sr and 4 La. Through its 8 O, La shares faces with 3 Sr, 2 La and 3 Cu, an edge with 1 Cu, and corners with 4 Sr, 4 La and 4 Al. Through its 5 O, Cu shares faces with 1 Sr and 3 La, edges with 3 Sr and 1 La, and corners with 4 Cu (Cu–O–Cu 177 to 180°) and 1 Al. Through its 4 O, Al shares edges with 4 Sr, and corners with 4 La, 1 Cu and 2 Al (Al–O–Al 150°).", "The formation energy is relative to fcc Sr (ferromagnetic in r²SCAN, unlike the real metal; the moments lower that metal by about 8 meV per Sr atom), double hcp La, Cu's fitted energy, fcc Al and O₂'s fitted energy.", "Occupations of the d shells' natural orbitals, out of 1 for each spin, with U = 3 eV on Cu: Cu, majority 1.00 × 2, 0.99, 0.98, 0.97 and minority 1.00 × 2, 0.99, 0.98, 0.42.", "The electrons with a U may settle in several states, and this is the lowest that a search found in this cell.", "The band gap is indirect, from Γ to the zone-boundary point k = (0, 0, 0.5). The least direct gap lies at the zone-boundary point k = (0, 0, 0.5). Here k is in the reciprocal axes of the conventional cell."]}, "run_times": {"relaxation_and_ground_state": ["The learned potential PET-MAD, first guess at the structure, which DFT may not use (36 atoms): 25 s on 4 vCPUs (AMD EPYC).", "r²SCAN+U single point, 25 runs: from 14 s (36 atoms, 24 k-points, spin-polarised) to 1.7 min (36 atoms, 90 k-points, spin-polarised, light settings) on 16 vCPUs, summing to 16 min.", "r²SCAN+U single point, 2 runs (36 atoms, 12 k-points, spin-polarised, light settings): 38 to 39 s each on 4 vCPUs (AMD EPYC).", "r²SCAN+U search for the lowest filling of the orbitals, 2 runs (36 atoms, 8 k-points, spin-polarised, light settings): 45 s to 6.1 min each on 4 vCPUs (AMD EPYC).", "r²SCAN+U relaxation, 2 runs (36 atoms, spin-polarised): 56 s (90 k-points, 6 steps) and 1.9 min (200 k-points, 5 steps) on 16 vCPUs (AMD EPYC).", "r²SCAN+U single point with band energies, 2 runs (36 atoms, 90 k-points, spin-polarised): 48 s (bands at 8 k-points) and 99 s (bands at 59 k-points) on 16 vCPUs (AMD EPYC).", "Together these used 6.3 vCPU-hours."]}}